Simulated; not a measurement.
{"formula": "CaGeO3", "space_group": "P-1", "property": "point defect", "of": {"defect": "interstitial H"}, "method": {"name": "r²SCAN supercell at one k-point, searched from several starting structures in PBEsol, corrected for its size, and set against HSE06's band edges", "program": "VASP 6.6.1, with our DFT code for the band edges and the permittivity, and pydefect 0.10.1 for the correction", "known_error": "Hydrogen's levels were 0.07 eV from measured ones on average in eight semiconductors, though in wide gaps it came out deep where a shallow state is also seen; formation energies were 0.5 eV off for Schottky and Frenkel pairs, nearly all in halides, and a like calculation of neutral oxygen vacancies was 0.8 eV off."}, "notes": ["Charges from +1 to −1 were calculated, in a supercell of 90 atoms whose images lie 10.7 Å apart. There, at one mean-value k-point, away from Γ, VASP relaxed eleven defect structures with PBEsol, and then, with r²SCAN, the best at each charge that the defect held. A relaxation stops, often at its first step in the second functional, once it is predicted to gain under 4 meV more in the first or 8 meV in the second, and that gain is counted. One that runs out of steps may have up to 50 meV left. The size correction (after Kumagai and Oba) uses a static permittivity of 8.3 to 14.5 by axis.", "Only its likeliest places were calculated, so a lower one may have been missed. Only the nearest neighbours are listed, so longer bonds may be left out. HSE06 often makes so wide a gap too narrow, by a few tenths of an eV or, in the widest, by over 2 eV, so levels may lie further from one edge or both than is given, and one just inside the true gap may be missed. The edges' error also passes into the formation energies of charged states, and of those with a shallow or localised carrier.", "The remaining notes are on the crystal's structure and ground state.", "A crystal with this formula and space group has been made, but this one began from another, predicted structure, and needn't have the same arrangement of atoms.", "The gap in r²SCAN is typically 20 to 30% too narrow, by our tests."], "values": {"host_band_gap_eV": 5.22, "stable_charges": [1, -1], "transition_levels": [{"charges": "+1/-1", "above_valence_band_eV": 4.09, "below_conduction_band_eV": 1.13}], "formation_energy_with_fermi_level_at_valence_band_top_eV": {"+1": -2.46, "-1": 5.72}, "formation_energy_with_fermi_level_in_mid_gap_eV": 0.15, "growth_for_these_energies": {"favours_the_defect": "most", "chemical_potentials_from_elements_at_0_K_eV": {"H": -0.71}, "in_equilibrium_with": ["H₂ gas at 1000 K and 1 bar"]}}, "structure": {"cell": {"a": 6.835, "b": 6.846, "c": 9.399, "alpha": 84.84, "beta": 70.65, "gamma": 77.32}, "sites": [["Ca", "2i", 0.0652, 0.4325, 0.1678], ["Ca", "2i", 0.2436, 0.2746, 0.4924], ["Ca", "2i", 0.2821, 0.8932, 0.8681], ["Ge", "2i", 0.1505, 0.9091, 0.2162], ["Ge", "2i", 0.2781, 0.7748, 0.4965], ["Ge", "2i", 0.4786, 0.4427, 0.8093], ["O", "2i", 0.0288, 0.2451, 0.7408], ["O", "2i", 0.0905, 0.1015, 0.0964], ["O", "2i", 0.0947, 0.6247, 0.5651], ["O", "2i", 0.1984, 0.9793, 0.3776], ["O", "2i", 0.2246, 0.5455, 0.9171], ["O", "2i", 0.3617, 0.8837, 0.6165], ["O", "2i", 0.3737, 0.3717, 0.2286], ["O", "2i", 0.4096, 0.7788, 0.104], ["O", "2i", 0.4803, 0.358, 0.634]], "relaxed_in": "r²SCAN", "starting_structure": "a calculated one from the Alexandria database"}, "ground_state": {"method": "r²SCAN", "program": "our DFT code", "energy_above_hull_meV_per_atom": 21, "magnetic_order": "none"}, "notes_on_the_results": {"notes": ["Aligned by the mean electrostatic potential, HSE06's valence-band top lies 0.78 eV below r²SCAN's, and its conduction-band bottom 0.32 eV above r²SCAN's, whose gap is 4.13 eV with the supercell's settings. Unless it is said below, a deep level stays put while those edges move, so its depth changes by that edge's shift.", "The level (+1/−1) takes more than one electron at once (negative U), and there the charge 0 lies 0.15 eV higher with its electron self-trapped (and its self-interaction taken out).", "At a charge of +1, it has 1 O at 1.09 Å. At a charge of −1, it has 1 Ge at 1.60 Å and 1 Ca at 2.31 Å.", "The following capture's numbers are only for information, and aren't settled, since one of its two states is never stable. At a charge of 0 the defect can capture a hole from the valence-band top, which frees 4.24 eV. The atoms then move, by 4.6 amu^½ Å in mass-weighted distance, and give 2.22 eV to phonons, so the emission peaks at 2.03 eV. Of that relaxation, 0.39 eV is the correction for the cell's size, mostly for the ions' polarisation beyond it. The motion and its forces are only those within the cell. By the forces that set off that motion, the phonons' mean energy is 62 meV, and so the Huang–Rhys factor is 36. That makes the band 0.87 eV wide at half its height in the cold, and 0.95 eV at 300 K. The two states' parabolas cross 0.46 eV up, which is the classical barrier to capture without light. Any error in HSE06's gap passes into these energies. This capture is at the level (+1/0), 4.24 eV above the valence-band top and 0.98 eV below the conduction-band bottom. That isn't among the levels above, since the state at a charge of 0 misses being stable by 0.15 eV where it comes nearest. In that state the electron traps itself. 34% of its orbital is on one Ge, with 44% in all on two O nearby. The Ge's 4 bonds to O, of 1.73 to 1.82 Å, lengthen by between 0.07 and 0.21 Å. The Ge moves 0.27 Å relative to those neighbours. Another bond of 1.38 Å, between one H and one O, shortens by 0.33 Å.", "With the Fermi level at the valence-band top, the formation energy is 1.79 eV at a charge of 0. By these runs that charge is never stable.", "H₂ is taken as no richer than at 1000 K and 1 bar, and all else is at 0 K. Steam and hydrogen's other gaseous compounds are counted only as solids at 0 K, so in a crystal that hydrogen reduces easily the true formation energy is higher. With the Fermi level less than 2.46 eV above the valence-band top its energy is below zero, so it would form until it had pushed the Fermi level back.", "The remaining notes are on the crystal's structure and ground state.", "The crystal lies 21 meV per atom above another structure of this formula, one from the Materials Project in space group I4_1/a."]}, "run_times": {"this_property": ["Our DFT code, r²SCAN single point (30 atoms, 24 k-points): 34 s on 4 vCPUs (Intel Xeon).", "Our DFT code, HSE06 single point with band energies (30 atoms, 18 k-points, bands at 3 k-points): 4.2 min on 16 vCPUs (Intel Xeon).", "Our DFT code, r²SCAN single point with band energies (30 atoms, 60 k-points, bands at 4 k-points): 9 s on 16 vCPUs (AMD EPYC).", "Our DFT code, r²SCAN DFPT Γ-point phonons, permittivity and Born charges with their ground state (30 atoms, 24 k-points, further k-points of its own for the field's response): 79 s on 16 vCPUs (AMD EPYC).", "pydefect, finite-size charge corrections, 15 runs: 2 to 6 s each on 4 vCPUs, summing to 41 s.", "Its runs, timed or not, include those on the perfect crystal, and any on an element, but not those behind its hull of competing phases."]}}